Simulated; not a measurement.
{"step": "Ru(acac)2(CO)2* → Ru(acac)(CO)2* + acac*", "covered_by": "Al*, 10 in the cell, or 5.9 a nm²", "abbreviations": {"acac": "acetylacetonate, C5H7O2"}, "face": "Ru(10-15)", "about": "Part of a network of reactions for the thermal atomic layer deposition of Ru on itself. The slab was cut from the crystal at rev-vdW-DF2's lattice (a = 2.711, c = 4.276 Å), and is 7.2 Å thick, with its lowest 50% of atoms held. It has narrow (0001) terraces, between steps of both close-packed sorts. In rev-vdW-DF2's tests of this slab with Cl, CO and an adatom, a finer k-mesh than the energies' moved an energy of adsorption by up to 0.01 eV (0.6%), a wider cell (where the site was the same) by 0.01 eV (0.6%), and more held layers by 0.13 eV (7.0%), where the percentages are of those energies' mean size.", "method": "Plane-wave PAW DFT in our DFT code. rev-vdW-DF2 made the structures and vibrations, from starts that learned potentials proposed, and r²SCAN+rVV10, optB88-vdW and RPBE are single points on those structures. optB88-vdW is close kin to rev-vdW-DF2, so their agreement shows little. RPBE has no dispersion, so it binds large fragments too weakly, to the slab and to each other. A star marks what is adsorbed. Energies are electronic, with no zero-point energy unless they say so. PET-MAD ran with D3 dispersion. The slab is Ru100, with its lowest 50 atoms held, in a cell of 1.69 nm² by 27.5 Å, with a dipole correction. Its k-mesh is 2×2 shifted for structures and 2×2 shifted for energies, which are extrapolated from a Gaussian smearing of 0.2 eV. Each energy had a search for lower electronic states. rev-vdW-DF2's also tested for a magnet, and the other methods have spin only where it found one. In a bond or a structure the slab's atoms are marked (s) and the layer's (l), and z is from the slab's highest atom under the layer alone. Atoms count as bonded within 1.22 times the sum of their covalent radii plus 0.1 Å, and hollows of different stacking aren't told apart. Wavenumbers are with the slab held still, so by the reduced mass the stretch of a bond to one of its atoms is too low, by up to about half where that atom is much the lighter. The layer is held still too, so the stretch of a heavy atom's bond to one of its light atoms can be several times too low. The layer serves as the surface. Its atoms stay near their places in the lowest arrangement found in which all touch the slab, and none of the slab's moves by over about 1.8 Å. Each energy is taken against that layer alone. Whatever the equation names is added to the whole layer. Whether such a layer would form, or last at a process's temperature, isn't tested here. Each reactant and product is at its lowest found, in a cell of its own with the whole layer.", "the_layer_alone_in_rev-vdW-DF2": {"copies_by_their_bonds": {"Al to 5 Ru": 10}, "contacts_of_bonding_length_between_copies": {"Al–Al": 10}}, "search": "The learned potential PET-MAD began 32 scans, and refined the lowest. DFT tried 3 of its lowest paths, and a lower one may exist. Moves between sites are taken to be faster than the step.", "known_errors": ["Against 15 barriers of small molecules on Ru, Rh, Ir and NiAl, derived from measurements (three are those of functionals that match molecular beams, one of them RPBE), the mean absolute error was 0.41 eV (46% of the mean size) in rev-vdW-DF2, 0.50 (55%) in r²SCAN+rVV10, 0.35 (39%) in optB88-vdW and 0.16 (18%) in RPBE. On average rev-vdW-DF2 put the 7 from the gas 0.56 eV (77%) too low, the 5 splittings on the surface 0.29 eV (31%) too low and the 3 recombinations 0.28 eV (22%) too high. In rev-vdW-DF2, 29 differences between them of over 0.2 eV (0.87 on average) were 58% off, and 86% had the right sign. So rev-vdW-DF2 missed our pass mark (0.2 eV and 25%, with differences under 50% off and 85% right in sign). RPBE met it. Trends between faces are barely tested. No measured case had a halogen, a precursor or a large ligand, or was on Mo or a silicide.", "In all 26 whole reactions that were checked against tabulated enthalpies (of metal halides, carbonyls and RuO₄), all four methods put the way from the gaseous precursor to the film too far uphill, by a mean 1.6 to 1.9 eV a molecule (47% to 57% of the mean size). Their spread doesn't show this error, and how it's shared among the steps is unknown.", "That check is of clean faces. Among spectators only two values were checked, water's binding among O on Ru and CO's barrier to burning among O on Rh (with 0.44 of a layer, against the measured 0.5), and the mean absolute error was 0.18 eV (20% of the mean size) in rev-vdW-DF2, 0.33 (37%) in r²SCAN+rVV10, 0.18 (21%) in optB88-vdW and 0.27 (30%) in RPBE. These are too few for a pass.", "A lower arrangement may exist. A fragment that is no step's reactant has seldom had such a start.", "Of 161 random states and tops on covered faces, a search twice as long from another seed found one lower by over 0.1 eV for 29 (18%), by 1.12 eV at most, and only a higher one for 25. It found one for 1 of the 2 that had none.", "In 14 random cases with no spin in the narrower cells, VASP's r²SCAN+rVV10 gave the saddles' heights over their two ends within 0.008 eV of this program's on average (1.0% of their mean size), and 0.04 eV at worst."], "outcome": "The top is a saddle that was converged on DFT's forces, with a negative curvature along its mode. DFT relaxations from its two sides gave the structures before and after it. Those could stop at 0.05 eV/Å, so either may be a shelf and no true minimum. The Ru–O distance is already 2.41 Å in the minimum before this saddle, which is past what counts as a bond. ", "top_above_the_reactants_eV": {"covered": {"rev-vdW-DF2": 0.5, "r²SCAN+rVV10": 0.56, "optB88-vdW": 0.54, "RPBE": 0.58, "range": "0.08 eV, 15% of their mean size (0.06 eV without RPBE)"}}, "top_above_the_free_molecule_eV": {"covered": {"rev-vdW-DF2": -4.03, "r²SCAN+rVV10": -4.52, "optB88-vdW": -4.05, "RPBE": -0.84, "range": "3.68 eV, 110% of their mean size (0.49 eV without RPBE)", "signs": "agree"}, "clean": {"rev-vdW-DF2": -3.34, "r²SCAN+rVV10": -4.15, "optB88-vdW": -3.31, "RPBE": 0.25}}, "rise_of_the_top_from_the_clean_face_eV": {"rev-vdW-DF2": -0.7, "r²SCAN+rVV10": -0.36, "optB88-vdW": -0.74, "RPBE": -1.09, "range": "0.73 eV, 101% of their mean size (0.38 eV without RPBE)", "signs": "agree"}, "rates": {"about": "By transition-state theory, at kT/h over the highest in free energy of the top and the two sides, with no tunnelling, diffusion or count of equivalent paths. Where two fragments meet, a constant is per site, and is to be multiplied by both coverages. The adsorbate's atoms vibrate harmonically on a rigid slab, with imaginary modes and those under 50 cm⁻¹ raised to that, which understates the entropy of what is loosely bound. They leave out the layer's own vibrations and the entropy of its arrangements. The products apart have no energy here, so no rise to them is counted.", "°C": [200, 300, 400], "forward": {"rev-vdW-DF2_zero_point_change_to_the_top_eV": 0.0, "rev-vdW-DF2_prefactor_over_the_top_at_300_°C_per_s": "1.5e+12", "log10_rate_constant_per_s": {"rev-vdW-DF2": [6.8, 7.7, 8.4], "r²SCAN+rVV10": [6.1, 7.2, 8.0], "optB88-vdW": [6.3, 7.4, 8.1], "RPBE": [5.9, 7.0, 7.8], "range": [0.9, 0.7, 0.6], "range_without_RPBE": [0.7, 0.5, 0.4]}}, "from_the_gas": {"about": "Of an ideal gas that is trapped at every collision, and then either leaves or takes this step, on 15 sites a nm².", "collisions_per_site_and_s_at_10_Pa": [4300.0, 3900.0, 3600.0], "log10_chance_per_collision": {"rev-vdW-DF2": [0.0, 0.0, 0.0], "r²SCAN+rVV10": [0.0, 0.0, 0.0], "optB88-vdW": [0.0, 0.0, 0.0], "RPBE": [0.0, -0.3, -1.1], "range": [0.0, 0.3, 1.1], "range_without_RPBE": [0.0, 0.0, 0.0]}}}, "in_rev-vdW-DF2": {"apart": {"Ru(acac)2(CO)2*": "Ru to 3 Ru; O to 1 Al (×2); C to 1 Al; C to 1 Al and 2 Ru; O to 2 Al (×2); C to 2 Ru"}, "along_the_path": {"before": {"eV_against_the_top_on_the_structures_mesh": -0.02, "parting_Ru1–O29_Å": 2.41, "bonded": "Ru to 3 Ru; O to 1 Ru; O to 1 Al (×4); C to 3 Ru; C to 1 Al and 2 Ru"}, "top": {"eV_against_the_top_on_the_structures_mesh": 0.0, "parting_Ru1–O29_Å": 2.5, "bonded": "Ru to 3 Ru; O to 1 Ru; O to 1 Al (×4); C to 3 Ru; C to 1 Al and 2 Ru"}, "after": {"eV_against_the_top_on_the_structures_mesh": -0.37, "parting_Ru1–O29_Å": 3.0, "bonded": "Ru to 3 Ru; O to 1 Ru; O to 2 Al (×3); C to 3 Ru; C to 1 Al and 2 Ru; O to 1 Al"}}, "at_the_top": {"bonds_to_the_slab_Å": {"Ru1–Ru(s)": [2.65, 2.67, 2.76], "O7–Ru(s)": [2.13], "O21–Al(l)": [1.86], "O29–Al(l)": [1.88], "C30–Ru(s)": [2.11, 2.2, 2.22], "O31–Al(l)": [1.91], "C32–Ru(s)": [2.08, 2.12], "C32–Al(l)": [2.23], "O33–Al(l)": [1.88]}, "own_bonds_Å": {"C2–C6": 1.5, "C6–O7": 1.27, "C6–C8": 1.42, "C8–C10": 1.4, "C10–C11": 1.51, "Ru1–O15": 2.01, "C10–O15": 1.28, "C16–C20": 1.49, "C20–O21": 1.3, "C20–C22": 1.41, "C22–C24": 1.39, "C24–C25": 1.49, "C24–O29": 1.33, "Ru1–C30": 1.99, "C30–O31": 1.35, "Ru1–C32": 1.93, "C32–O33": 1.31}, "bader_charge_e": -3.38, "bader_charges_e": {"Ru1": 0.73, "C2": -0.02, "C6": 0.8, "O7": -1.12, "C8": -0.06, "C10": 0.75, "C11": 0.02, "O15": -1.15, "C16": 0.02, "C20": 0.71, "O21": -1.35, "C22": -0.01, "C24": 0.64, "C25": 0.01, "O29": -1.36, "C30": 0.1, "O31": -1.27, "C32": 0.15, "O33": -1.27}, "work_function_eV": {"the_layer_alone": 4.55, "with_it": 3.6}, "wavenumbers_cm-1": "31i 46 57 62 70 82 102 106 109 115 120 124 130 137 142 152 156 159 176 179 203 204 215 218 249 277 290 299 312 355 364 379 405 431 436 447 451 498 503 505 514 520 608 613 627 631 640 761 804 912 913 925 926 985 991 993 998 1007 1008 1013 1014 1031 1163 1199 1207 1223 1254 1320 1326 1342 1344 1349 1368 1374 1397 1407 1410 1416 1419 1424 1436 1449 1490 1520 1534 2887 2898 2913 2926 2944 2967 2995 3000 3022 3042 3045 3052 3092 3101", "structure_Å": "Ru1 0.00 0.00 1.86; C2 2.14 -5.03 3.14; H3 1.46 -5.83 2.80; H4 2.97 -5.00 2.41; H5 2.53 -5.28 4.14; C6 1.42 -3.71 3.12; O7 0.94 -3.27 2.02; C8 1.29 -2.98 4.33; H9 1.62 -3.49 5.23; C10 0.76 -1.70 4.53; C11 0.59 -1.19 5.94; H12 1.14 -0.24 6.06; H13 0.93 -1.91 6.69; H14 -0.47 -0.96 6.12; O15 0.41 -0.86 3.62; C16 4.80 -2.29 4.28; H17 5.85 -2.30 3.91; H18 4.41 -3.31 4.12; H19 4.80 -2.06 5.35; C20 4.03 -1.31 3.47; O21 3.84 -1.65 2.22; C22 3.62 -0.08 4.02; H23 3.92 0.11 5.05; C24 2.85 0.90 3.41; C25 2.52 2.19 4.07; H26 2.97 3.02 3.50; H27 1.43 2.35 4.05; H28 2.88 2.23 5.11; O29 2.37 0.73 2.18; C30 -0.25 1.74 0.93; O31 0.17 2.85 1.57; C32 -1.78 -0.71 1.64; O33 -2.69 -1.28 2.40; Ru(s) 0.48 0.62 -0.70; Ru(s) -2.07 0.76 0.20; Ru(s) -0.85 -1.66 -0.02; Ru(s) 0.49 -4.01 0.08; Al(l) 3.84 -0.68 0.63; Al(l) 2.62 1.71 0.60; Ru(s) -0.89 3.01 -0.77; Al(l) 1.26 4.09 0.62; Al(l) -3.63 -1.62 0.80"}}, "notes": ["On the clean face, the reactants are still whole on both sides of the saddle, so it only changes how they're bound.", "The two faces' tops are bound in unlike ways, so their difference includes a change of path."], "run_times": ["a search for a fragment's layers with the learned potential PET-MAD (135 atoms): 1,962 s on 16 vCPUs (AMD EPYC).", "anneals by molecular dynamics, and relaxations with a learned potential, and not DFT (110 atoms): 121 s on one shared H100.", "relaxations with a learned potential, and not DFT (110 atoms): 2 s on one shared H100.", "rev-vdW-DF2 relaxation of a slab in our DFT code, 2 runs (110 atoms): 91 to 99 s each on 16 vCPUs (AMD EPYC).", "rev-vdW-DF2 single point on a slab in our DFT code, with a search for lower electronic states, 4 runs (110 to 143 atoms): 54 to 1,516 s each on 16 vCPUs (AMD EPYC, Intel Xeon).", "a search for a fragment's poses with the learned potential PET-MAD (143 atoms): 2,476 s on 16 vCPUs (AMD EPYC).", "a search for a step's saddles with the learned potential PET-MAD (143 atoms): 2,945 s on 16 vCPUs (AMD EPYC).", "rev-vdW-DF2 search for a saddle and its ends in our DFT code, with the learned potential PET-MAD choosing the steps, 4 runs (143 atoms): 553 to 4,001 s each on 16 vCPUs (AMD EPYC, Intel Xeon).", "r²SCAN+rVV10 single point on a slab in our DFT code, with a search for lower electronic states, 2 runs (110 to 143 atoms): 433 to 504 s each on 16 vCPUs (AMD EPYC, Intel Xeon).", "optB88-vdW single point on a slab in our DFT code, with a search for lower electronic states, 2 runs (110 to 143 atoms): 133 to 177 s each on 16 vCPUs (AMD EPYC, Intel Xeon).", "RPBE single point on a slab in our DFT code, with a search for lower electronic states, 2 runs (110 to 143 atoms): 60 to 263 s each on 16 vCPUs (AMD EPYC, Intel Xeon).", "rev-vdW-DF2 force constants of an adsorbate by finite differences in our DFT code, 6 runs (143 atoms): 1,094 to 2,298 s each on 16 vCPUs (AMD EPYC, Intel Xeon)."]}